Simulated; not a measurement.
{"material": "amorphous HfTiO₄ on InAs", "family": "amorphous insulators on silicon, germanium and other cubic channels", "design": {"channel": "InAs", "host": "Ti", "guest": "Hf", "share": 0.5, "nitrogen": 0}, "what": "one cell of amorphous HfTiO₄", "formula": "Hf17Ti17O68", "method": "Quenched from the melt with the learned potential PET-MAD, which also gave the vibrations, and relaxed with its cell in r²SCAN (our DFT code). The gap with vibrations is from one snapshot, so its difference from the gap at rest is noisy. A gap is at Γ. It passes over one filled level for every 20 anions, and up to as many empty ones that are spread over fewer than ten atoms. The optical permittivity is from r²SCAN in VASP.", "check_against_measurements": {"summary": "This method failed its check, against internal photoemission from one group on 12 channels and photoemission from seven groups on silicon. Between channels, a change in the insulator's conduction edge over the channel's valence edge was 0.68 eV off (root mean square), where 0.5 was allowed and predicting no change gives 0.70. A change of insulator was 0.69 eV off for electrons, against 0.64, and 0.87 for holes, against 0.92. Without silica, both were about twice as far off as predicting no change. Against internal photoemission, the conduction edges of insulators other than silica lay 0.5 eV too low on silicon, on average, and 0.5 eV too high on germanium. Barriers for holes were 0.7 eV too high on average, and Al₂O₃'s and HfO₂'s on silicon 0.9 to 2.3 eV too high. Nine of the alloy channels weren't compared, SiGe among them. The channel's gap, which the barrier for electrons subtracts, is unchecked, as are the density, the permittivity and the bonds.", "properties": {}}, "caveats": ["By our own rule, a cell is partly crystallised if its cations' strongest Bragg peak is over half a perfect crystal's. Glassy ones have 0.15 to 0.4 of it, and some lie between.", "The hybrid's gaps of these glasses can miss those of real films by about 2 eV either way. Silica's is 9.9 eV against a measured 8.9 (Afanas'ev and Stesmans, 2000)."], "quench_ps": 13.8, "partly_crystallised": false, "density_g_cm3": 6.201, "optical_permittivity_zz": 4.388, "gap_ev": {"r2scan": 3.611, "hse06": 4.793, "dielectric_dependent_pbe0": 5.349, "dielectric_dependent_pbe0_with_vibrations": 5.184}, "cations": {"Hf": {"anions_around": 6.471, "median_bond_angstrom": 2.11}, "Ti": {"anions_around": 5.353, "median_bond_angstrom": 1.915}}, "largest_force_left_ev_angstrom": 0.041, "structure_from_learned_potential": {"lattice_angstrom": [[10.993, 0.0, 0.0], [0.0, 10.993, 0.0], [0.0, 0.0, 10.993]], "sites_fractional": [["O", 0.0501, 0.7615, 0.744], ["O", 0.5996, 0.4834, 0.4808], ["O", 0.8855, 0.455, 0.8198], ["O", 0.7821, 0.7488, 0.133], ["Ti", 0.3804, 0.5114, 0.7549], ["O", 0.6189, 0.7614, 0.4771], ["O", 0.3684, 0.5089, 0.3911], ["O", 0.0781, 0.1284, 0.6694], ["O", 0.4389, 0.2884, 0.4048], ["Ti", 0.1151, 0.4542, 0.1844], ["Hf", 0.6067, 0.0448, 0.8243], ["Hf", 0.3272, 0.3782, 0.0238], ["O", 0.0663, 0.3129, 0.5004], ["O", 0.2709, 0.9779, 0.0919], ["Hf", 0.2584, 0.3621, 0.432], ["O", 0.0002, 0.7194, 0.2664], ["O", 0.6145, 0.2239, 0.9346], ["Hf", 0.743, 0.8289, 0.598], ["Ti", 0.9629, 0.3722, 0.6163], ["O", 0.7563, 0.3792, 0.0338], ["O", 0.9577, 0.8936, 0.0776], ["O", 0.8739, 0.2508, 0.6798], ["O", 0.6676, 0.3914, 0.7285], ["O", 0.6882, 0.9423, 0.9881], ["Hf", 0.3581, 0.8549, 0.2081], ["O", 0.1087, 0.7382, 0.0392], ["Hf", 0.463, 0.1427, 0.5306], ["Ti", 0.9729, 0.2022, 0.091], ["O", 0.2626, 0.1062, 0.8282], ["O", 0.0158, 0.5511, 0.6188], ["O", 0.3872, 0.7605, 0.0526], ["O", 0.8743, 0.9588, 0.6268], ["O", 0.53, 0.1442, 0.6938], ["O", 0.855, 0.7633, 0.4403], ["Ti", 0.307, 0.9872, 0.9307], ["Hf", 0.5301, 0.4291, 0.316], ["O", 0.1001, 0.1247, 0.1455], ["Hf", 0.0273, 0.8654, 0.3823], ["Ti", 0.8285, 0.437, 0.1825], ["Ti", 0.951, 0.7102, 0.1091], ["Ti", 0.2846, 0.8696, 0.4733], ["O", 0.3748, 0.9885, 0.5302], ["Hf", 0.0897, 0.1181, 0.4852], ["O", 0.2695, 0.4918, 0.6174], ["O", 0.9964, 0.9953, 0.8607], ["Ti", 0.0417, 0.4058, 0.892], ["Ti", 0.5884, 0.0152, 0.2813], ["Hf", 0.9233, 0.6311, 0.7824], ["Ti", 0.5615, 0.8166, 0.0093], ["O", 0.9046, 0.7337, 0.9238], ["O", 0.9549, 0.3313, 0.2069], ["O", 0.9655, 0.533, 0.1014], ["O", 0.3904, 0.7741, 0.367], ["O", 0.8378, 0.4624, 0.5339], ["O", 0.2256, 0.1709, 0.3809], ["O", 0.1352, 0.9392, 0.5224], ["O", 0.5097, 0.5747, 0.6633], ["O", 0.3244, 0.7379, 0.5715], ["O", 0.9732, 0.0378, 0.3802], ["O", 0.7718, 0.6626, 0.6755], ["O", 0.8161, 0.5651, 0.2985], ["O", 0.2361, 0.5407, 0.1071], ["Ti", 0.6191, 0.2802, 0.0937], ["Hf", 0.9563, 0.5949, 0.4297], ["O", 0.4884, 0.3837, 0.1321], ["Ti", 0.6813, 0.5069, 0.6216], ["O", 0.3538, 0.2009, 0.0512], ["O", 0.9427, 0.2582, 0.9308], ["O", 0.6903, 0.3582, 0.2498], ["O", 0.3933, 0.5257, 0.9299], ["O", 0.6055, 0.1391, 0.1774], ["O", 0.1339, 0.3518, 0.0247], ["O", 0.552, 0.8467, 0.1984], ["O", 0.1992, 0.8848, 0.3099], ["O", 0.4681, 0.9487, 0.9123], ["O", 0.2415, 0.3397, 0.2326], ["O", 0.6383, 0.9082, 0.7133], ["O", 0.7782, 0.1099, 0.8171], ["O", 0.0944, 0.495, 0.3465], ["O", 0.6067, 0.6995, 0.9325], ["Hf", 0.7718, 0.2954, 0.8512], ["Ti", 0.9258, 0.0734, 0.731], ["O", 0.2986, 0.2424, 0.5885], ["O", 0.218, 0.8561, 0.8837], ["O", 0.32, 0.3473, 0.8271], ["O", 0.0951, 0.5606, 0.8674], ["Hf", 0.4665, 0.6449, 0.4778], ["O", 0.2975, 0.6551, 0.7815], ["Hf", 0.2605, 0.6664, 0.9631], ["Hf", 0.1721, 0.6541, 0.6419], ["Ti", 0.2257, 0.2346, 0.7361], ["Hf", 0.7035, 0.7327, 0.299], ["O", 0.4109, 0.0234, 0.2707], ["O", 0.5643, 0.6121, 0.2947], ["O", 0.5996, 0.0698, 0.4336], ["O", 0.0944, 0.7153, 0.4819], ["Hf", 0.2717, 0.1384, 0.1991], ["O", 0.7443, 0.9315, 0.2721], ["O", 0.8415, 0.1104, 0.1084], ["Ti", 0.8045, 0.9455, 0.1082], ["Ti", 0.042, 0.8466, 0.9068], ["O", 0.0926, 0.347, 0.7467]]}, "structure_after_r2scan": {"lattice_angstrom": [[10.924, 0.091, -0.076], [0.091, 11.077, -0.042], [-0.076, -0.042, 10.925]], "sites_fractional": [["O", 0.0485, 0.756, 0.7443], ["O", 0.6005, 0.4905, 0.48], ["O", 0.8834, 0.4538, 0.8191], ["O", 0.7804, 0.752, 0.132], ["Ti", 0.385, 0.5079, 0.7559], ["O", 0.6166, 0.7642, 0.4752], ["O", 0.3679, 0.5122, 0.3888], ["O", 0.0785, 0.1291, 0.6688], ["O", 0.4423, 0.2943, 0.4123], ["Ti", 0.1177, 0.4534, 0.1863], ["Hf", 0.6058, 0.0451, 0.826], ["Hf", 0.3299, 0.378, 0.0202], ["O", 0.066, 0.3128, 0.4983], ["O", 0.2741, 0.9802, 0.0888], ["Hf", 0.262, 0.3663, 0.4379], ["O", 0.9997, 0.7207, 0.2663], ["O", 0.6148, 0.2238, 0.9346], ["Hf", 0.7417, 0.829, 0.5966], ["Ti", 0.962, 0.3707, 0.6152], ["O", 0.7562, 0.3783, 0.033], ["O", 0.9575, 0.8924, 0.0779], ["O", 0.8727, 0.2511, 0.6784], ["O", 0.6631, 0.3908, 0.7271], ["O", 0.6854, 0.9435, 0.9898], ["Hf", 0.3573, 0.8569, 0.2092], ["O", 0.1088, 0.7365, 0.0394], ["Hf", 0.4606, 0.1414, 0.5302], ["Ti", 0.9702, 0.2026, 0.091], ["O", 0.2612, 0.1053, 0.8351], ["O", 0.016, 0.5489, 0.6171], ["O", 0.3876, 0.7608, 0.0526], ["O", 0.8745, 0.9583, 0.6215], ["O", 0.5262, 0.1439, 0.6948], ["O", 0.8526, 0.7646, 0.4383], ["Ti", 0.3052, 0.9776, 0.9264], ["Hf", 0.5299, 0.4321, 0.3153], ["O", 0.1011, 0.1256, 0.1417], ["Hf", 0.0242, 0.8684, 0.3827], ["Ti", 0.8282, 0.4377, 0.1813], ["Ti", 0.9491, 0.7088, 0.1088], ["Ti", 0.2841, 0.8699, 0.4768], ["O", 0.3753, 0.9871, 0.5344], ["Hf", 0.0946, 0.1205, 0.4832], ["O", 0.2706, 0.4879, 0.6114], ["O", 0.9955, 0.9918, 0.8573], ["Ti", 0.0401, 0.405, 0.895], ["Ti", 0.5901, 0.0172, 0.2828], ["Hf", 0.9235, 0.6278, 0.7826], ["Ti", 0.5617, 0.8158, 0.0089], ["O", 0.9026, 0.7331, 0.9227], ["O", 0.9577, 0.3333, 0.2062], ["O", 0.9654, 0.5329, 0.0995], ["O", 0.3904, 0.7766, 0.3687], ["O", 0.8352, 0.4627, 0.5352], ["O", 0.2334, 0.1692, 0.3826], ["O", 0.134, 0.9407, 0.523], ["O", 0.509, 0.5767, 0.6647], ["O", 0.3232, 0.7368, 0.5733], ["O", 0.9776, 0.0428, 0.3759], ["O", 0.7712, 0.6642, 0.6746], ["O", 0.8157, 0.5675, 0.2962], ["O", 0.2393, 0.5371, 0.1049], ["Ti", 0.6206, 0.2802, 0.0949], ["Hf", 0.9545, 0.5976, 0.4299], ["O", 0.4909, 0.3877, 0.1317], ["Ti", 0.6819, 0.5084, 0.6234], ["O", 0.3612, 0.2063, 0.0591], ["O", 0.9432, 0.2567, 0.9299], ["O", 0.6934, 0.3599, 0.2508], ["O", 0.4004, 0.5243, 0.9293], ["O", 0.6048, 0.1424, 0.1817], ["O", 0.1372, 0.3503, 0.0247], ["O", 0.5531, 0.8471, 0.2006], ["O", 0.197, 0.8839, 0.3097], ["O", 0.4681, 0.9439, 0.9067], ["O", 0.2394, 0.3405, 0.2393], ["O", 0.6408, 0.9094, 0.7147], ["O", 0.7772, 0.1101, 0.813], ["O", 0.0937, 0.4992, 0.3472], ["O", 0.6079, 0.6984, 0.9319], ["Hf", 0.7699, 0.2946, 0.8481], ["Ti", 0.9252, 0.0721, 0.7273], ["O", 0.2958, 0.2391, 0.5915], ["O", 0.2162, 0.8483, 0.8812], ["O", 0.3215, 0.346, 0.8268], ["O", 0.0943, 0.5571, 0.8698], ["Hf", 0.4654, 0.6463, 0.4775], ["O", 0.2958, 0.6479, 0.7814], ["Hf", 0.2614, 0.6632, 0.964], ["Hf", 0.1718, 0.6507, 0.6392], ["Ti", 0.2239, 0.2316, 0.7387], ["Hf", 0.6993, 0.7338, 0.297], ["O", 0.4115, 0.0236, 0.2715], ["O", 0.5629, 0.6122, 0.2923], ["O", 0.601, 0.068, 0.4373], ["O", 0.0909, 0.7176, 0.4835], ["Hf", 0.2734, 0.1404, 0.1983], ["O", 0.7472, 0.9339, 0.2733], ["O", 0.8388, 0.1123, 0.1081], ["Ti", 0.8046, 0.9478, 0.1099], ["Ti", 0.0393, 0.8434, 0.9069], ["O", 0.0917, 0.3466, 0.7482]]}, "run_times": ["r²SCAN and HSE06 on the channel's crystal in our DFT code (8 atoms): 52 s on 16 vCPUs (AMD EPYC).", "melt, quench and vibrations of the glass with PET-MAD, 6 runs (102 atoms): 2,140 to 2,190 s each on 4 vCPUs (AMD EPYC).", "r²SCAN relaxation of the glass in our DFT code, 6 runs (102 atoms): 198 to 529 s each on 16 vCPUs (AMD EPYC, Intel Xeon).", "levels of the glass in our DFT code, once with HSE06 and twice with dielectric-dependent PBE0, 6 runs (102 atoms): 435 to 1,007 s each on 16 vCPUs (AMD EPYC, Intel Xeon).", "melt and quench of the insulator on the channel with PET-MAD, 10 runs (250 atoms): 838 to 1,617 s each on 16 vCPUs (AMD EPYC, Intel Xeon).", "r²SCAN relaxation of the stack in our DFT code, 10 runs (250 atoms): 435 to 1,362 s each on 16 vCPUs (AMD EPYC, Intel Xeon)."]}